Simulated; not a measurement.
{"formula": "YCu4Au", "space_group": "F-43m", "property": "surface energy and work function", "of": {"face": "(1 0 0)", "terminations": ["half a plane of Cu, with Au at 0.89 Å beneath it as cut", "half a plane of Cu, with Y at 0.88 Å beneath it as cut"]}, "method": {"name": "r²SCAN on a slab", "program": "dft", "known_error": "In our r²SCAN tests, work functions were 0.2 eV too low on average and up to 0.7 (37 faces of 16 crystals), and five elements' mean surface energies within 21% of measurement; compounds' are untested."}, "notes": ["The surface stress is rough: in our test on one face of a metal, it went from 0.8 to 1.9 N/m with the mesh and the thickness.", "The cut leaves half of one plane on each side, and a face that ends in a whole plane can have very different values.", "The cut breaks 20.0 Cu–Au (2.93 Å), 20.0 Y–Cu (2.93 Å), 16.0 Cu–Cu (2.48 to 2.52 Å) and 8.0 Y–Au (3.06 Å) bonds per nm², for the two new faces together.", "The slab's two sides differ, so its energy and stress are their means, and any pair of numbers is in the order of the terminations.", "The slab is bare and stoichiometric. A learned potential (PET-OMat) chose its cut and starting positions, from which r²SCAN relaxed it, with its middle held. A reconstruction may have been missed, and no other thickness was tried.", "The values leave out spin–orbit coupling."], "values": {"mean_surface_energy_J_per_m2": 1.56, "work_function_eV": [4.3, 3.65], "mean_tensile_surface_stress_averaged_over_directions_N_per_m": 1.2, "outer_atoms_move_out_from_slab_middle_A": [{"Cu": -0.15}, {"Cu": -0.13}]}, "structure": {"cell": {"a": 7.068}, "sites": [["Y", "4a", 0, 0, 0], ["Cu", "16e", 0.624, 0.624, 0.624], ["Au", "4c", 0.25, 0.25, 0.25]], "relaxed_in": "r²SCAN", "starting_structure": "a calculated one from the Open Quantum Materials Database", "slab": {"atoms": 48, "thickness_A": 14.1, "surface_cell": {"a": 5.0, "b": 10.0, "gamma": 90.0}}}, "ground_state": {"method": "r²SCAN", "program": "dft", "energy_above_hull_meV_per_atom": 0, "magnetic_order": "none"}, "notes_on_the_results": {"notes": ["Another cut of this face gives 1.63 J/m², as the mean of its two sides.", "Another cut of this face gives 1.53 J/m²."]}, "run_times": {"this_property": ["The learned potential PET-OMat, first guess at the structure, which DFT may not use (6 atoms): 10 s on 4 vCPUs (Intel Xeon).", "The learned potential PET-OMat, screening and relaxations of candidate slabs, 3 runs (at most 112 atoms): from 58 s (1 face) to 3.0 min (7 faces) on 16 vCPUs (AMD EPYC), summing to 5.0 min.", "r²SCAN relaxation in a fixed cell, 7 runs (cell with vacuum): from 14 s (24 atoms, 64 k-points, 4 steps) to 98 s (48 atoms, 32 k-points, 4 steps) on 16 vCPUs, summing to 5.2 min.", "r²SCAN single point, 9 runs: from 13 s (24 atoms, 121 k-points, cell with vacuum) to 1.7 min (48 atoms, 64 k-points, cell with vacuum) on 16 vCPUs, summing to 8.2 min.", "r²SCAN single point, 3 runs (6 atoms): from 49 s (1,936 k-points) to 1.7 min (2,288 k-points) on 4 vCPUs (AMD EPYC), summing to 3.4 min.", "Together these used 5.1 vCPU-hours.", "These runs were for 7 cuts of its faces together."]}}